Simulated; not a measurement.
{"formula": "YB6", "space_group": "Pm-3m", "property": "relaxed structure and ground state", "method": {"name": "r²SCANh", "program": "dft", "in_general": "The crystal is relaxed with density functional theory in a plane-wave PAW code, using r²SCANh, a hybrid of r²SCAN with a tenth of exact exchange, with spin. DFT starts from a learned potential's guess (PET-MAD or PET-OMat) where that lies near the starting structure, and from the starting structure too where the guess goes far. A few collinear magnetic orders are tried wherever a moment survives, and the relaxation keeps the starting symmetry unless such an order lowers it. All this is at 0 K, for perfectly ordered crystals, without zero-point energy, spin–orbit coupling, a Hubbard U or long-range dispersion forces. Here r²SCAN relaxes each crystal first and searches its magnetic orders. r²SCANh then relaxes it again on a coarser k-mesh, and its energy is corrected to the usual mesh by the change that r²SCAN shows between the two. That leaves an error of about 2 meV per atom in an insulator, and up to 20 in a metal. Where both functionals give a crystal no moments and a gap of over 0.15 eV, and r²SCAN shows that the coarser mesh displaces its structure, that is corrected in the same way."}, "notes": ["r²SCANh began from r²SCAN's result, and ran on a coarser k-mesh. Its energy is corrected to the usual mesh by the change that r²SCAN shows between the two, which in a metal leaves it uncertain by 5 to 20 meV per atom."], "structure": {"cell": {"a": 4.085}, "sites": [["Y", "1a", 0, 0, 0], ["B", "6f", 0.1993, 0.5, 0.5]], "relaxed_in": "r²SCANh", "starting_structure": "a calculated one from the Materials Project", "before_relaxation": {"space_group": "Pm-3m", "cell": {"a": 4.09}, "sites": [["Y", "1a", 0, 0, 0], ["B", "6f", 0.1989, 0.5, 0.5]]}}, "values": {"volume_Å3_per_atom": 9.74, "density_g_per_cm3": 3.75, "formation_energy_eV_per_atom": -0.463, "band_gap_eV": 0.0, "magnetic_order": "none"}, "notes_on_the_results": {"notes": ["Relaxed YB₆: space group Pm-3m, 7 atoms in the primitive cell, 9.74 Å³ per atom, 3.75 g/cm³", "Neighbours: Y has 24 B at 3.00 Å. B has 5 B (1 at 1.63 and 4 at 1.74 Å) and 4 Y at 3.00 Å.", "Formation energy: −0.463 eV per atom, from hcp Y (space group P6_3/mmc, ferromagnetic in the lowest state that our search found in r²SCANh, unlike the real metal; the moments lower it by about 75 meV per atom) and α-rhombohedral B (space group R-3m).", "Magnetism: no moments.", "r²SCAN had relaxed the crystal to 9.77 Å³ per atom.", "Band gap (r²SCANh): none, so it is a metal."]}, "run_times": {"this_calculation": ["r²SCAN single point, 6 runs (7 atoms): from 3 s (500 k-points, light settings) to 4 s (1,372 k-points) on 4 vCPUs (AMD EPYC), summing to 22 s.", "r²SCAN relaxation (7 atoms, 9×9×9 k-mesh, 6 steps): 5 s on 4 vCPUs (AMD EPYC).", "r²SCANh relaxation (7 atoms, 256 k-points, 4 steps): 24 s on 16 vCPUs (Intel Xeon).", "Together these used 8.2 vCPU-minutes."]}}